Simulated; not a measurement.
{"formula": "Co2RhTa4Se12", "space_group": "C2/m", "property": "relaxed structure and formation energy", "method": {"name": "r²SCAN+rVV10", "program": "dft", "known_error": "On layered crystals in our tests, it missed measured formation enthalpies by 0.08 eV per atom and volumes by 1.9% on average. Its competing phases and elements may have used any of our builds. Put on one zero, their energies agreed within 0.13 meV per atom in nine of ten, but about one magnetic run in fifty ended in another state."}, "notes": ["The values with spin–orbit coupling rest on a further run, with no atom moved. All the others leave it out.", "The hull is built from a list of measured and predicted phases of these elements, in the same method. Most of those were relaxed by a learned potential and then loosely by DFT, which in a few left the potential's cell as it was.", "In our tests the cohesive energies of 22 transition metals missed by 0.4 eV per atom on average, and a compound carries its elements' errors in proportion.", "The states at the Fermi level are averaged over about 0.1 eV.", "A label such as Ta1 counts that element's sites, in the structure's order.", "Our list of phases has no other structure of this formula, so none was compared.", "r²SCAN puts the magnetic metals Cr, Fe and Co too low in energy beside many of their compounds, so this crystal's energy above the hull may be too high."], "structure": {"cell": {"a": 13.209, "b": 3.382, "c": 19.196, "beta": 110.21}, "sites": [["Co", "4i", 0.2308, 0, 0.2832], ["Rh", "2a", 0, 0, 0], ["Ta", "4i", 0.2549, 0, 0.5951], ["Ta", "4i", 0.3775, 0, 0.8528], ["Se", "4i", 0.0362, 0, 0.8846], ["Se", "4i", 0.1312, 0, 0.4493], ["Se", "4i", 0.1925, 0, 0.0719], ["Se", "4i", 0.1863, 0, 0.7643], ["Se", "4i", 0.3813, 0, 0.3948], ["Se", "4i", 0.4, 0, 0.7215]], "relaxed_in": "r²SCAN+rVV10", "before_relaxation": {"source": "a calculated one from the Open Quantum Materials Database", "space_group": "C2/m", "cell": {"a": 13.804, "b": 3.399, "c": 19.333, "beta": 110.59}, "sites": [["Co", "4i", 0.2297, 0, 0.2836], ["Rh", "2a", 0, 0, 0], ["Ta", "4i", 0.2539, 0, 0.5943], ["Ta", "4i", 0.3786, 0, 0.853], ["Se", "4i", 0.0325, 0, 0.8832], ["Se", "4i", 0.1339, 0, 0.4486], ["Se", "4i", 0.1876, 0, 0.0711], ["Se", "4i", 0.1927, 0, 0.7653], ["Se", "4i", 0.3778, 0, 0.3947], ["Se", "4i", 0.3968, 0, 0.7213]]}}, "values": {"formation_energy_eV_per_atom": -0.756, "energy_above_hull_meV_per_atom": 9, "cohesive_energy_eV_per_atom": 5.05, "band_gap_eV": 0.0, "states_at_fermi_level_per_eV_per_atom": 0.15, "unenhanced_sommerfeld_coefficient_mJ_per_K2_per_mol_of_atoms": 0.35, "density_g_per_cm3": 7.81, "volume_Å3_per_atom": 21.17, "magnetic_order": "none", "formation_energy_with_spin_orbit_eV_per_atom": -0.755, "band_gap_with_spin_orbit_eV": 0.0, "states_at_fermi_level_with_spin_orbit_per_eV_per_atom": 0.15, "dimensions_of_bonding": 2, "is_polar": false, "nearest_neighbours_Å": {"Co–Se": 2.36, "Rh–Se": 2.42, "Ta–Se": 2.51}, "neighbours": {"Co": "5 Se (2 at 2.36, 1 at 2.37 and 2 at 2.40 Å) and 4 Ta (2 at 2.84 and 2 at 3.02 Å) [distorted CoSe₅ square pyramid]", "Rh": "4 Se (2 at 2.42 and 2 at 2.44 Å) and 4 Ta at 3.21 Å [RhSe₄ square]", "Ta1": "6 Se (3 at 2.52, 2 at 2.60 and 1 at 2.71 Å), 2 Co at 2.84 Å and 2 Ta at 3.38 Å [TaSe₆ octahedron, angles 81 to 105°]", "Ta2": "6 Se at 2.51 to 2.64 Å, 2 Co at 3.02 Å, 2 Rh at 3.21 Å and 2 Ta at 3.38 Å [TaSe₆ trigonal prism]", "Se1 and Se3": "1 Rh at 2.42 to 2.44 Å and 2 Ta at 2.59 to 2.60 Å", "Se2": "3 Ta (2 at 2.60 and 1 at 2.71 Å)", "Se4": "2 Co at 2.36 Å and 1 Ta at 2.51 Å", "Se5": "1 Co at 2.37 Å and 2 Ta at 2.52 Å", "Se6": "2 Co at 2.40 Å and 2 Ta at 2.52 and 2.64 Å"}, "shortest_distances_of_other_pairs_Å": {"Co–Co": 3.38, "Rh–Rh": 3.38}, "lowest_mixture_of_other_formulas": [{"formula": "CoTa2Se5", "space_group": "Cmcm", "share_of_atoms": 0.632, "formation_energy_eV_per_atom": -0.792, "structure_is_by_analogy": true}, {"formula": "TaRhSe4", "space_group": "Pmn2_1", "share_of_atoms": 0.316, "formation_energy_eV_per_atom": -0.789, "structure_is_by_analogy": true}, {"formula": "Co3Se4", "space_group": "Fd-3m", "share_of_atoms": 0.046, "formation_energy_eV_per_atom": -0.346, "structure_is_from": "the Materials Project"}, {"formula": "Co", "share_of_atoms": 0.007}], "energy_above_that_mixture_meV_per_atom": 9}, "notes_on_the_results": {"notes": ["DFT reaches this structure both by itself and after a learned potential has taken the relaxation's first steps. No distortion of lower symmetry was looked for, except any that an order of spins or orbitals brings, so the crystal may be unstable against one.", "Through its 5 Se, Co shares edges with 2 Co and 4 Ta. Through its 4 Se, Rh shares edges with 4 Ta. Through its 6 Se, Ta1 shares edges with 2 Co and 4 Ta, and a corner with 1 Ta (Ta–Se–Ta 128°). Through its 6 Se, Ta2 shares edges with 2 Co, 2 Rh and 2 Ta, and a corner with 1 Ta (Ta–Se–Ta 128°).", "The strongest bonds, judged by their lengths, form layers, and the shortest contact between those is Se–Se at 3.53 Å.", "The formation energy is relative to ferromagnetic fcc Co (lower in r²SCAN+rVV10 than its usual form), fcc Rh, bcc Ta and trigonal Se.", "No lower state came from starting with parallel or opposed spins."]}, "run_times": {"relaxation_and_ground_state": ["The learned potential PET-OMat, first guess at the structure, which DFT may not use (19 atoms): 13 s on 4 vCPUs (Intel Xeon).", "r²SCAN+rVV10 single point, 25 runs: from 7 s (19 atoms, 108 k-points, light settings) to 3.2 min (38 atoms, 48 k-points, spin-polarised, light settings) on 16 vCPUs, summing to 22 min.", "r²SCAN+rVV10 relaxation, 4 runs (19 atoms): from 14 s (45 k-points, 6 steps) to 62 s (96 k-points, 12 steps) on 16 vCPUs, summing to 2.2 min.", "r²SCAN+rVV10 single point with band energies (19 atoms, 144 k-points, bands at 177 k-points): 43 s on 16 vCPUs (AMD EPYC).", "r²SCAN+rVV10 single point with density of states (19 atoms, 100 k-points, 800-point k-mesh for the density of states): 38 s on 16 vCPUs (AMD EPYC).", "r²SCAN+rVV10+SOC single point with density of states (19 atoms, 100 k-points, 800-point k-mesh for the density of states): 2.4 min on 16 vCPUs (AMD EPYC).", "Together these used 7.5 vCPU-hours."]}}